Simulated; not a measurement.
{"formula": "Ti3Mn2Ru", "space_group": "P4/mmm", "property": "Bader charges", "method": {"name": "r²SCAN, with Bader's analysis of the density", "program": "our DFT code", "known_error": "In our tests on over 100 crystals, our DFT code's and VASP's mean charges of an element differed by 0.01 e in the median, and by about 0.3 e at most, in perchlorates, where our DFT code's match a calculation with all the electrons."}, "notes": ["Sites are numbered by element in the order of the structure's list, and are given only where an element's atoms differ by 0.05 e or more.", "A Bader charge is not an oxidation state: in a salt it's usually smaller, and in an alloy it also counts how the atoms share the space.", "Our own script averages the atoms' charges, and gives any maximum of the density on a bond between two like atoms of a non-metal or metalloid to those atoms.", "Electrons between the atoms, as in an electride, count as an atom's unless the density has a maximum there.", "The remaining notes are on the crystal's structure and ground state.", "r²SCAN can give a metal moments that are too large, or that the real one lacks, and can choose the wrong order."], "caution": "The crystal's structure or ground state is in some doubt; see the notes after the results.", "structure": {"cell": {"a": 3.038, "c": 9.117}, "sites": [["Ti", "1a", 0, 0, 0], ["Ti", "2g", 0, 0, 0.3316], ["Mn", "2h", 0.5, 0.5, 0.1636], ["Ru", "1d", 0.5, 0.5, 0.5]], "relaxed_in": "r²SCAN", "starting_structure": "a calculated one from the Alexandria database"}, "values": {"mean_charges_e": {"Ti": 1.21, "Mn": -1.03, "Ru": -1.56}, "charges_of_unlike_sites_e": {"Ti1": 1.1, "Ti2": 1.26}, "mean_basin_volumes_Å3": {"Ti": 10.1, "Mn": 16.9, "Ru": 20.1}}, "ground_state": {"method": "r²SCAN", "program": "our DFT code", "energy_above_hull_meV_per_atom": 0, "magnetic_order": "ferrimagnetic", "kind_of_order_is_decided_in_this_method": false}, "notes_on_the_results": {"notes": ["The remaining notes are on the crystal's structure and ground state.", "The magnetic order is undecided, since the lowest states are too close to rank with confidence."]}, "run_times": {"this_property": ["Our DFT code, r²SCAN single point with Bader charges (6 atoms, 1,024 k-points, spin-polarised): 64 s on 4 vCPUs (AMD EPYC)."]}}